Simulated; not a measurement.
{"title": "Mn dissolved in hexagonal MoC", "series": ["Guests in hexagonal MoC, between the sites", "Guests in hexagonal MoC, on the C site", "Guests in hexagonal MoC, on the Mo site", "Mn in conducting carbides, between the sites", "Mn in conducting carbides, on a metal's site", "Mn in conducting carbides, on a non-metal's site"], "method": "Plane-wave PAW DFT in our DFT code, in a neutral periodic cell of the ideal crystal, of fixed size, at 0 K, with no zero-point energy or spin–orbit coupling. The learned potential PET-OMat-S 1.0 proposed starting structures, and gives none of the values. r²SCAN relaxed them with quicker settings: a 2×2×2 k-mesh, a smearing of 0.2 eV, coarser grids, larger cores for a host's late metals, and plane waves that fade out around 390 eV. r²SCAN's energies are single points at those structures, on a 6×6×6 mesh (interpolated from a coarser one) with that cutoff at 510 eV and a search for lower electronic and magnetic states, and are extrapolated from a smearing of 0.1 eV to none. PBEsol, RPBE and optB86b-vdW gave single points on the coarse mesh, with spin only where r²SCAN has moments and with those structures stretched to each one's own lattice, and take r²SCAN's correction for the mesh.", "definitions": "A solution energy is that of putting one guest atom in the crystal, and is positive where that costs energy. The guest comes from face-centred cubic Mn (not the measured α phase), begun antiferromagnetic, whose atoms' moments, in μB, are 3.7 in r²SCAN, 0.8 in PBEsol, 2.1 in RPBE and 1.3 in optB86b-vdW. A removed host atom goes to a reservoir at either of two limits. Each is where the host meets that pure element (body-centred cubic Mo; diamond) or, if that comes first, where the other element's vacancies cost nothing. Each method has its own limits, which are named as in r²SCAN. These are outer bounds, which ignore antisites, the host's other compounds and any that the guest would form. A relaxation volume is by how much the defect would swell the crystal at a fixed shape (which the bulk modulus also assumes), from the cell's pressure. The strain energy is roughly what that swelling would take off the solution energy, and hasn't been taken off. A route's highest saddle includes the making of any vacancy, and so is its activation energy in equilibrium, along its easiest direction. Routes and sites that aren't listed aren't compared, and may be lower.", "known_errors": "These solution energies haven't been checked against measurements. Interstitials' barriers in compounds haven't been checked against measurements. In compounds, activation energies were on average 51% off the measured ones, and 9 of 10 were too high. That misses our mark for the values. In tests, a final mesh 1.6 times as dense moved 9 solution energies by 0.03 eV on average (0.9% of their size, and 0.06 eV at most). Cells of twice the size moved 15 solution energies by 0.05 eV on average (1.4% of their size, and 0.19 eV at most). VASP in our DFT code's place moved 9 solution energies by 0.01 eV on average (0.3% of their size, and 0.03 eV at most).", "host": {"name": "hexagonal MoC", "structure": "WC type", "space_group": "P-6m2 (187)", "r²SCAN lattice constants, Å": [2.912, 2.912, 2.817], "r²SCAN bulk modulus, GPa": 365, "supercell": "128 sites, at least 11.27 Å from their images", "formation energy, eV per atom": {"r²SCAN": -0.21, "PBEsol": -0.22, "RPBE": -0.18, "optB86b-vdW": -0.22}, "r²SCAN mean Bader charges, e": {"Mo": 1.34, "C": -1.34}, "r²SCAN chemical potentials, in eV from the pure elements'": {"Mo-rich": {"Mo": 0.0, "C": -0.43}, "C-rich": {"Mo": -0.43, "C": 0.0}}}, "sites": {"on the Mo site": {"solution energy, eV": {"against pure Mo": {"r²SCAN": 1.49, "PBEsol": 0.93, "RPBE": 0.98, "optB86b-vdW": 0.94}, "Mo-rich": {"r²SCAN": 1.49, "PBEsol": 0.93, "RPBE": 0.98, "optB86b-vdW": 0.94}, "C-rich": {"r²SCAN": 1.06, "PBEsol": 0.48, "RPBE": 0.61, "optB86b-vdW": 0.5}}, "agreement": "r²SCAN, PBEsol, RPBE and optB86b-vdW put its value against pure Mo from 0.93 to 1.49 eV, a spread of 38% of r²SCAN's value.", "in r²SCAN": {"guest's nearest atoms' distances, Å": {"C": [2.15, 2.15, 2.15, 2.15, 2.15, 2.15], "Mo": [2.79, 2.79]}, "guest's Bader charge, e": 0.93, "guest's Bader volume, Å³": 9.0, "guest's moment, μB": 0.86, "relaxation volume, Å³": -4.2, "those distances in the perfect crystal, Å": {"C": [2.19, 2.19, 2.19, 2.19, 2.19, 2.19], "Mo": [2.82, 2.82]}, "guest's distance from the site, Å": 0.0, "largest move of a host atom, Å": 0.04, "strain energy of the fixed cell, eV": 0.01, "atoms around the guest (x y z from it, Å)": "C -1.43 -0.83 -1.37; C 1.43 -0.83 1.37; C 1.43 -0.83 -1.37; C -1.43 -0.83 1.38; C 0.00 1.66 -1.37; C 0.00 1.66 1.38; Mo 0.00 0.00 -2.79; Mo 0.00 0.00 2.79; Mo 1.45 -2.50 0.00; Mo 2.89 0.00 0.00; Mo -1.45 -2.50 0.00; Mo -2.89 0.00 0.00; Mo 1.44 2.51 0.00; Mo -1.45 2.51 0.00"}}, "on the C site": {"solution energy, eV": {"against pure C": {"r²SCAN": 4.82, "PBEsol": 4.43, "RPBE": 4.33, "optB86b-vdW": 4.35}, "Mo-rich": {"r²SCAN": 4.39, "PBEsol": 3.98, "RPBE": 3.97, "optB86b-vdW": 3.9}, "C-rich": {"r²SCAN": 4.82, "PBEsol": 4.43, "RPBE": 4.33, "optB86b-vdW": 4.35}}, "agreement": "r²SCAN, PBEsol, RPBE and optB86b-vdW put its value against pure C from 4.33 to 4.82 eV, a spread of 10% of r²SCAN's value.", "in r²SCAN": {"guest's nearest atoms' distances, Å": {"C": [2.1, 2.1], "Mo": [2.22, 2.22, 2.22, 2.22]}, "guest's Bader charge, e": -0.12, "guest's Bader volume, Å³": 10.6, "guest's moment, μB": 0.0, "relaxation volume, Å³": 9.2, "those distances in the perfect crystal, Å": {"Mo": [2.19, 2.19, 2.19, 2.19, 2.19, 2.19], "C": [2.82, 2.82]}, "guest's distance from the site, Å": 1.03, "largest move of a host atom, Å": 0.19, "strain energy of the fixed cell, eV": 0.07, "atoms around the guest (x y z from it, Å)": "C 2.04 0.51 0.00; C 0.58 -2.02 0.00; Mo 0.64 1.49 -1.51; Mo 0.64 1.49 1.51; Mo -0.97 -1.30 -1.51; Mo -0.97 -1.30 1.51; Mo 2.03 -1.18 -1.41; Mo 2.03 -1.18 1.41; Mo -2.30 1.33 -1.42; Mo -2.30 1.33 1.42; C -0.90 0.52 -2.83; C -0.90 0.52 2.83; C 0.59 3.08 0.00; C -2.37 -2.05 0.00"}}, "added, as an interstitial": {"solution energy, eV": {"r²SCAN": 6.1, "PBEsol": 5.81, "RPBE": 5.73, "optB86b-vdW": 5.69}, "agreement": "r²SCAN, PBEsol, RPBE and optB86b-vdW put it from 5.69 to 6.10 eV, a spread of 7% of r²SCAN's value.", "in r²SCAN": {"form": "The guest lies off the sites, 1.42 Å from the nearest.", "guest's nearest atoms' distances, Å": {"C": [1.73, 1.95, 1.95]}, "guest's Bader charge, e": 0.18, "guest's Bader volume, Å³": 8.1, "guest's moment, μB": 0.0, "relaxation volume, Å³": 14.9, "atoms around the guest (x y z from it, Å)": "C 1.51 0.85 0.00; C -1.82 0.69 0.00; C -0.31 -1.92 0.00; Mo -0.31 1.64 -1.50; Mo -0.31 1.64 1.50; Mo 1.28 -1.09 -1.50; Mo 1.28 -1.09 1.50; Mo -1.76 -1.02 -1.43; Mo -1.76 -1.02 1.43; C 1.24 0.71 -2.82; C 1.24 0.71 2.82; C -0.25 3.25 0.00; C 2.70 -1.85 0.00; C -1.71 0.72 -2.84; C -1.71 0.72 2.84; C -0.23 -1.85 2.84; C -0.23 -1.85 -2.84; Mo 2.74 1.58 -1.44; Mo 2.74 1.58 1.44", "strain energy of the fixed cell, eV": 0.19}}}, "compared": {"Mo-rich": {"lowest of these sites": {"r²SCAN": "Mo site", "PBEsol": "Mo site", "RPBE": "Mo site", "optB86b-vdW": "Mo site"}, "each route's highest saddle over the guest on its lowest site, eV": {"as an interstitial": {"r²SCAN": 6.28, "PBEsol": 6.21, "RPBE": 6.16, "optB86b-vdW": 6.21}, "by Mo vacancies": {"r²SCAN": 8.66, "PBEsol": 9.48, "RPBE": 8.45, "optB86b-vdW": 9.16}, "by C vacancies": {"r²SCAN": 6.97, "PBEsol": 6.85, "RPBE": 6.56, "optB86b-vdW": 6.77}}, "lowest of these routes": {"r²SCAN": "as an interstitial", "PBEsol": "as an interstitial", "RPBE": "as an interstitial", "optB86b-vdW": "as an interstitial"}}, "C-rich": {"lowest of these sites": {"r²SCAN": "Mo site", "PBEsol": "Mo site", "RPBE": "Mo site", "optB86b-vdW": "Mo site"}, "each route's highest saddle over the guest on its lowest site, eV": {"as an interstitial": {"r²SCAN": 6.71, "PBEsol": 6.66, "RPBE": 6.53, "optB86b-vdW": 6.66}, "by Mo vacancies": {"r²SCAN": 8.23, "PBEsol": 9.03, "RPBE": 8.08, "optB86b-vdW": 8.71}, "by C vacancies": {"r²SCAN": 8.25, "PBEsol": 8.2, "RPBE": 7.66, "optB86b-vdW": 8.12}}, "lowest of these routes": {"r²SCAN": "as an interstitial", "PBEsol": "as an interstitial", "RPBE": "as an interstitial", "optB86b-vdW": "as an interstitial"}}}, "run_times": ["r²SCAN relaxation of the perfect supercell, in our DFT code (128 atoms): 54 s on 16 vCPUs (AMD EPYC).", "r²SCAN single points at the full cutoff, on the fine mesh with a search for lower electronic states, and on the coarse mesh, in our DFT code (128 atoms): 853 s on 16 vCPUs (AMD EPYC).", "single points in PBEsol, RPBE, optB86b-vdW, in our DFT code (128 atoms): 249 s on 8 vCPUs (AMD EPYC).", "relaxations of a reference crystal or molecule in each functional, in our DFT code, 8 runs (1 to 8 atoms): 5 to 45 s each on 8 vCPUs (AMD EPYC).", "a search for single sites' forms with the learned potential PET-OMat-S 1.0, which only proposes structures, 2 runs (128 atoms): 90 to 171 s each on 4 vCPUs (AMD EPYC).", "r²SCAN relaxations of one site, in our DFT code, 2 runs (128 atoms): 311 to 1,330 s each on 8 vCPUs (AMD EPYC, Intel Xeon).", "r²SCAN single points at the full cutoff, on the fine mesh with a search for lower electronic states, and on the coarse mesh, in our DFT code, 5 runs (128 to 129 atoms): 27 to 36 s each on one H100.", "single points in PBEsol, RPBE, optB86b-vdW, in our DFT code, 3 runs (128 to 129 atoms): 14 to 54 s each on one H100.", "a search for forms and paths with the learned potential PET-OMat-S 1.0, which only proposes structures (129 atoms): 1,025 s on 8 vCPUs (Intel Xeon).", "a stretch of the search for the lowest path, which is many r²SCAN relaxations and elastic bands, in our DFT code (129 atoms): 1,286 s on one H100."]}